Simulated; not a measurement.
{"formula": "C", "space_group": "R-3m", "property": "core-level shift in X-ray photoemission", "of": {"line": "C 1s", "reference": "graphite, in space group 194"}, "method": {"name": "r²SCAN without spin–orbit coupling, with a core electron taken out of one atom in a supercell of 64 atoms, and the valence electrons relaxed (ΔSCF). Our own script subtracts the reference crystal's result", "program": "VASP 6.6.1", "known_error": "In our tests on 43 lines of metals it missed the measured shifts by 0.3 eV on average, and Pd's and Pt's in intermetallics were about 0.6 too high."}, "notes": ["The sites of C are numbered as the structure lists them, and a value without a site is the mean over its atoms.", "A positive shift is a higher binding energy than the reference's. The initial-state part is from the level's depth in the ground state, and the screening part is positive where the hole is screened less well than in the reference. Satellites, vibrations and surfaces are left out.", "The level's depth is from the crystal's own cell, and the screening part from two runs of the supercell with the same settings, with the hole and without. There the hole's atom is a species of its own, and the others may have softer PAW files.", "The reference was calculated at its measured structure."], "caution": "Some of these results are doubtful; see the notes after them.", "structure": {"cell": {"a": 2.455, "c": 20.623}, "sites": [["C", "6c", 0, 0, 0.0811], ["C", "6c", 0, 0, 0.2523]], "relaxed_in": "r²SCAN+rVV10", "starting_structure": "a calculated one from the Materials Project"}, "values": {"binding_energy_from_the_fermi_level_eV": 284.15, "binding_energy_shift_eV": -0.25, "initial_state_part_eV": -0.01, "screening_part_eV": -0.24, "binding_energy_from_the_fermi_level_by_site_eV": {"C1": 284.17, "C2": 284.13}, "binding_energy_shift_by_site_eV": {"C1": -0.23, "C2": -0.27}, "initial_state_part_by_site_eV": {"C1": 0.0, "C2": -0.02}, "screening_part_by_site_eV": {"C1": -0.23, "C2": -0.24}, "counted_from": "the Fermi level", "reference_counted_from": "the Fermi level"}, "ground_state": {"method": "r²SCAN+rVV10", "program": "our DFT code", "energy_above_hull_meV_per_atom": 6, "magnetic_order": "none"}, "notes_on_the_results": {"notes": ["The crystal has too few states at the Fermi level to take the hole's electron, so the supercell is left charged, with no correction for that. The energies may be too low by 0.1 to 0.3 eV.", "The remaining notes are on the crystal's structure and ground state.", "The crystal's relaxation moved far from the starting structure.", "Another structure of this formula, a measured one (COD 1200018) in space group R-3m too but with its atoms arranged differently, lies 6 meV per atom below the crystal.", "The ground state's bands, in r²SCAN+rVV10, touch or overlap only slightly, and that functional can close a real gap."]}, "run_times": {"this_property": ["VASP, r²SCAN ground state with its core levels, 2 runs (4 atoms): 21 s (6,272 k-points) and 23 s (7,290 k-points) on 16 vCPUs.", "VASP, r²SCAN ΔSCF core-level binding energy from a ground state and a core-hole run, 5 runs: from 3.2 min (64 atoms, 50 k-points) to 6.3 min (96 atoms, 48 k-points) on 16 vCPUs, summing to 20 min.", "Together these used 5.6 vCPU-hours.", "Its runs, timed or not, include those on its reference."]}}